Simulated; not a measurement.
{"formula": "C13H13FN2O3", "space_group": "P-1", "property": "orbital make-up of the electronic states", "method": {"name": "r²SCAN+rVV10, with Löwdin's projections of the states", "program": "our DFT code", "known_error": "In our tests on 61 crystals, our DFT code and VASP agreed within 0.05 eV on a centre and 1 point on a share nine times in ten, but another choice of orbitals often changes a share by 10 to 60% of itself, and typically moves a centre by 0.1 eV, or by 0.3 for an early metal's d and 0.7 for a metal's p."}, "notes": ["Our DFT code projects the states on free atoms' orbitals, made orthogonal by Löwdin's method, and our own script averages over energy, so counts and shares are approximate.", "A shell's centre is the mean energy of the middle 80% of its filled states, over all its element's atoms, and its marks are the means around their 10% and 90% points. Its count includes its share of the bonds, so a formally empty shell has one too.", "Energies are from the valence-band top, and states are counted down to −12 eV. A shell may have gaps between its marks, so its centre is a mean and needn't be a level. Weight in a distant band can pull a mark far out, and the centre too.", "The shares of the highest filled and the lowest empty state are means over any states that are degenerate with them. Those within 0.3 eV can differ, since a flatter band nearby can outweigh that state.", "The rest of the states lies in shells that aren't named, such as most elements' outer s, or in no orbital, as between the atoms.", "The remaining notes are on the crystal's structure and ground state.", "In a crystal of molecules, the gap in r²SCAN+rVV10 was typically 35 to 45% narrower than by G₀W₀ in our tests."], "caution": "Some of these results are doubtful; see the notes after them.", "values": {"filled_shells": {"C 2p": {"electrons_per_atom": 2.6, "centre_eV": -5.81, "lower_mark_eV": -9.9, "upper_mark_eV": -2.0}, "H 1s": {"electrons_per_atom": 0.7, "centre_eV": -6.15, "lower_mark_eV": -10.5, "upper_mark_eV": -3.4}, "O 2p": {"electrons_per_atom": 4.3, "centre_eV": -4.84, "lower_mark_eV": -8.7, "upper_mark_eV": -1.9}, "N 2p": {"electrons_per_atom": 3.5, "centre_eV": -4.99, "lower_mark_eV": -9.8, "upper_mark_eV": -1.7}, "F 2p": {"electrons_per_atom": 5.2, "centre_eV": -6.74, "lower_mark_eV": -10.0, "upper_mark_eV": -4.0}}, "shares_within_0.3_eV_of_the_valence_band_top_percent": {"C 2p": 62, "N 2p": 17, "O 2p": 17, "H 1s": 2, "F 2p": 2, "the rest": 1}, "shares_within_0.3_eV_of_the_conduction_band_bottom_percent": {"C 2p": 73, "N 2p": 12, "O 2p": 10, "H 1s": 1, "the rest": 4}, "shares_of_the_highest_filled_state_percent": {"C 2p": 62, "N 2p": 17, "O 2p": 16, "F 2p": 2, "H 1s": 2, "the rest": 1}, "shares_of_the_lowest_empty_state_percent": {"C 2p": 73, "N 2p": 11, "O 2p": 10, "H 1s": 1, "the rest": 5}}, "structure": {"cell": {"a": 6.808, "b": 7.765, "c": 12.477, "alpha": 82.39, "beta": 79.94, "gamma": 69.16}, "sites": [["C", "2i", 0.0357, 0.3309, 0.2786], ["C", "2i", 0.0782, 0.4445, 0.1901], ["C", "2i", 0.1206, 0.8494, 0.3722], ["C", "2i", 0.1103, 0.1377, 0.2807], ["C", "2i", 0.2031, 0.3609, 0.0972], ["C", "2i", 0.2336, 0.0579, 0.1868], ["C", "2i", 0.2164, 0.6413, 0.9843], ["C", "2i", 0.2246, 0.917, 0.8721], ["C", "2i", 0.2774, 0.1693, 0.0963], ["C", "2i", 0.2852, 0.7233, 0.8862], ["C", "2i", 0.4129, 0.6133, 0.7966], ["C", "2i", 0.4085, 0.2418, 0.4788], ["C", "2i", 0.4309, 0.384, 0.3878], ["H", "2i", 0.0703, 0.7999, 0.4542], ["H", "2i", 0.0103, 0.5931, 0.1943], ["H", "2i", 0.0434, 0.8145, 0.3125], ["H", "2i", 0.1189, 0.7278, 0.0488], ["H", "2i", 0.2926, 0.7893, 0.3517], ["H", "2i", 0.2953, 0.9092, 0.184], ["H", "2i", 0.2778, 0.4767, 0.3661], ["H", "2i", 0.3495, 0.3864, 0.9378], ["H", "2i", 0.3689, 0.1077, 0.0224], ["H", "2i", 0.3256, 0.3087, 0.5534], ["H", "2i", 0.3181, 0.1629, 0.4579], ["H", "2i", 0.4356, 0.8536, 0.5056], ["H", "2i", 0.4817, 0.5326, 0.5934], ["O", "2i", 0.0556, 0.0457, 0.3739], ["O", "2i", 0.4499, 0.7162, 0.7062], ["O", "2i", 0.4792, 0.4433, 0.8025], ["N", "2i", 0.1756, 0.0769, 0.8599], ["N", "2i", 0.2602, 0.4601, 0.0023], ["F", "2i", 0.0837, 0.5915, 0.6303]], "relaxed_in": "r²SCAN+rVV10", "starting_structure": "a measured one from the Crystallography Open Database"}, "ground_state": {"method": "r²SCAN+rVV10", "program": "our DFT code", "energy_above_hull_meV_per_atom": 275, "magnetic_order": "none"}, "notes_on_the_results": {"notes": ["What a shell has below the lowest energy that is counted, as in the 2s bands of N, O and F, is left out, so its count can be short. That limit may run through a band here, so the marks and centres of H 1s may depend on it.", "The remaining notes are on the crystal's structure and ground state.", "Its volume ends 10% smaller and its cell's c ends 7% shorter than in the measured structure from which it began. The calculation leaves out thermal and zero-point expansion."]}, "run_times": {"this_property": ["Our DFT code, r²SCAN+rVV10 single point with density of states (64 atoms, 48 k-points, 360-point k-mesh for the density of states): 2.3 min on 16 vCPUs (AMD EPYC)."]}}